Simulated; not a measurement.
{"title": "Re dissolved in Nb₄N₃", "series": ["Guests in Nb₄N₃, between the sites", "Guests in Nb₄N₃, on the Nb site", "Re in conducting nitrides, between the sites", "Re in conducting nitrides, on a metal's site"], "method": "Plane-wave PAW DFT in our DFT code, in a neutral periodic cell of the ideal crystal, of fixed size, at 0 K, with no zero-point energy or spin–orbit coupling. The learned potential PET-OMat-S 1.0 proposed starting structures, and gives none of the values. r²SCAN relaxed them with quicker settings: a 2×2×2 k-mesh, a smearing of 0.2 eV, coarser grids, larger cores for a host's late metals, and plane waves that fade out around 390 eV. r²SCAN's energies are single points at those structures, on a 6×6×6 mesh (interpolated from a coarser one) with that cutoff at 510 eV and a search for lower electronic and magnetic states, and are extrapolated from a smearing of 0.1 eV to none. PBEsol, RPBE and optB86b-vdW gave single points on the coarse mesh, with spin only where r²SCAN has moments and with those structures stretched to each one's own lattice, and take r²SCAN's correction for the mesh.", "definitions": "A solution energy is that of putting one guest atom in the crystal, and is positive where that costs energy. The guest comes from hexagonal close-packed Re. A removed host atom goes to a reservoir at either of two limits. Each is where the host meets that pure element (body-centred cubic Nb; N₂ gas) or, if that comes first, where the other element's vacancies cost nothing. Each method has its own limits, which are named as in r²SCAN. These are outer bounds, which ignore antisites, the host's other compounds and any that the guest would form. A relaxation volume is by how much the defect would swell the crystal at a fixed shape (which the bulk modulus also assumes), from the cell's pressure. The strain energy is roughly what that swelling would take off the solution energy, and hasn't been taken off. A route's highest saddle includes the making of any vacancy, and so is its activation energy in equilibrium, along its easiest direction. Routes and sites that aren't listed aren't compared, and may be lower.", "known_errors": "These solution energies haven't been checked against measurements. Interstitials' barriers in compounds haven't been checked against measurements. In compounds, activation energies were on average 51% off the measured ones, and 9 of 10 were too high. That misses our mark for the values. In tests, a final mesh 1.6 times as dense moved 9 solution energies by 0.03 eV on average (0.9% of their size, and 0.06 eV at most). Cells of twice the size moved 15 solution energies by 0.05 eV on average (1.4% of their size, and 0.19 eV at most). VASP in our DFT code's place moved 9 solution energies by 0.01 eV on average (0.3% of their size, and 0.03 eV at most).", "doubts": ["Some of these results are doubtful; see the notes after them."], "host": {"name": "Nb₄N₃", "structure": "Nb₄N₃ type, which is rock salt with ordered vacancies on a quarter of the nitrogen sites", "space_group": "I4/mmm (139)", "r²SCAN lattice constants, Å": [4.396, 4.396, 8.615], "r²SCAN bulk modulus, GPa": 299, "supercell": "112 sites, at least 12.31 Å from their images", "formation energy, eV per atom": {"r²SCAN": -1.13, "PBEsol": -1.17, "RPBE": -0.84, "optB86b-vdW": -1.16}, "r²SCAN mean Bader charges, e": {"Nb": 1.36, "N": -1.82}, "r²SCAN chemical potentials, in eV from the pure elements'": {"Nb-rich (where N vacancies cost nothing)": {"Nb": -0.1, "N": -2.51}, "N-rich (where Nb vacancies cost nothing)": {"Nb": -1.73, "N": -0.34}}}, "sites": {"on the Nb site": {"solution energy, eV": {"against pure Nb": {"r²SCAN": 2.24, "PBEsol": 2.05, "RPBE": 2.09, "optB86b-vdW": 2.08}, "Nb-rich (where N vacancies cost nothing)": {"r²SCAN": 2.14, "PBEsol": 2.03, "RPBE": 2.01, "optB86b-vdW": 2.06}, "N-rich (where Nb vacancies cost nothing)": {"r²SCAN": 0.51, "PBEsol": 0.0, "RPBE": 0.64, "optB86b-vdW": 0.05}}, "agreement": "r²SCAN, PBEsol, RPBE and optB86b-vdW put its value against pure Nb from 2.05 to 2.24 eV, a spread of 8% of r²SCAN's value.", "in r²SCAN": {"guest's nearest atoms' distances, Å": {"N": [2.11, 2.13, 2.15, 2.15]}, "guest's Bader charge, e": 0.49, "guest's Bader volume, Å³": 16.2, "guest's moment, μB": 0.0, "relaxation volume, Å³": -2.7, "those distances in the perfect crystal, Å": {"N": [2.15, 2.15, 2.2, 2.2]}, "guest's distance from the site, Å": 0.1, "largest move of a host atom, Å": 0.12, "strain energy of the fixed cell, eV": 0.01, "atoms around the guest (x y z from it, Å)": "N 0.00 0.00 2.11; N 0.00 0.00 -2.13; N -2.14 0.00 -0.16; N 2.14 0.00 -0.16; Nb 0.00 2.20 1.95; Nb 0.00 -2.21 1.95; Nb -2.20 0.00 2.04; Nb 2.20 0.00 2.04; Nb 0.00 2.17 -2.19; Nb -2.18 2.18 -0.10; Nb 2.18 2.18 -0.10; Nb 2.18 -2.18 -0.10; Nb 0.00 -2.17 -2.19; Nb -2.18 -2.18 -0.10; Nb -2.20 0.00 -2.40; Nb 2.20 0.00 -2.40", "each Wyckoff site's energy over the lowest, with the quicker settings, eV": [["4c", 0.0], ["4e", 0.69]]}}, "added, as an interstitial": {"solution energy, eV": {"r²SCAN": 7.31, "PBEsol": 7.26, "RPBE": 6.99, "optB86b-vdW": 7.09}, "agreement": "r²SCAN, PBEsol, RPBE and optB86b-vdW put it from 6.99 to 7.31 eV, a spread of 4% of r²SCAN's value.", "in r²SCAN": {"form": "The guest lies off the sites, 1.79 Å from the nearest.", "guest's nearest atoms' distances, Å": {"N": [2.3, 2.3, 2.31], "Nb": [2.36, 2.36, 2.38, 2.65, 2.81, 2.81, 2.92]}, "guest's Bader charge, e": -0.49, "guest's Bader volume, Å³": 16.0, "guest's moment, μB": 0.0, "relaxation volume, Å³": 18.4, "atoms around the guest (x y z from it, Å)": "N 1.55 0.57 -1.60; N -0.57 -1.55 -1.60; N 1.60 -1.60 0.47; Nb 2.14 0.75 0.65; Nb -0.75 -2.14 0.65; Nb -0.86 0.85 -2.05; Nb -0.51 0.51 2.55; Nb -0.51 2.72 0.45; Nb -2.72 0.51 0.45; Nb 1.63 -1.63 -1.79; N 1.74 0.59 2.71; N -0.59 -1.74 2.71; N 1.71 2.82 0.46; N -2.82 -1.71 0.46; N -0.55 2.88 -1.71; N -2.88 0.54 -1.71", "strain energy of the fixed cell, eV": 0.24}}}, "compared": {"Nb-rich (where N vacancies cost nothing)": {"lowest of these sites": {"r²SCAN": "Nb site", "PBEsol": "Nb site", "RPBE": "Nb site", "optB86b-vdW": "Nb site"}, "each route's highest saddle over the guest on its lowest site, eV": {"as an interstitial": {"r²SCAN": 7.8, "PBEsol": 7.85, "RPBE": 7.3, "optB86b-vdW": 7.62}, "by Nb vacancies": {"r²SCAN": 5.18, "PBEsol": 5.67, "RPBE": 4.69, "optB86b-vdW": 5.47}}, "lowest of these routes": {"r²SCAN": "by Nb vacancies", "PBEsol": "by Nb vacancies", "RPBE": "by Nb vacancies", "optB86b-vdW": "by Nb vacancies"}}, "N-rich (where Nb vacancies cost nothing)": {"lowest of these sites": {"r²SCAN": "Nb site", "PBEsol": "Nb site", "RPBE": "Nb site", "optB86b-vdW": "Nb site"}, "each route's highest saddle over the guest on its lowest site, or in a pair with a vacancy where that lies lower, eV": {"as an interstitial": {"r²SCAN": 9.63, "PBEsol": 9.88, "RPBE": 8.84, "optB86b-vdW": 9.76}, "by Nb vacancies": {"r²SCAN": 3.75, "PBEsol": 3.63, "RPBE": 3.49, "optB86b-vdW": 3.58}}, "such a pair's depth under the lowest site, with its vacancy paid for and with no clusters, eV": {"on Nb sites": {"r²SCAN": 0.2, "PBEsol": -0.01, "RPBE": 0.16, "optB86b-vdW": 0.12}}, "lowest of these routes": {"r²SCAN": "by Nb vacancies", "PBEsol": "by Nb vacancies", "RPBE": "by Nb vacancies", "optB86b-vdW": "by Nb vacancies"}}}, "notes_on_the_results": {"doubts": ["The route as an interstitial has doubts, which its own record lists."]}, "run_times": ["r²SCAN relaxation of the perfect supercell, in our DFT code (112 atoms): 61 s on 16 vCPUs (AMD EPYC).", "r²SCAN single points at the full cutoff, on the fine mesh with a search for lower electronic states, and on the coarse mesh, in our DFT code (112 atoms): 877 s on 16 vCPUs (AMD EPYC).", "single points in PBEsol, RPBE, optB86b-vdW, in our DFT code (112 atoms): 143 s on 8 vCPUs (AMD EPYC).", "relaxations of a reference crystal or molecule in each functional, in our DFT code, 8 runs (1 to 7 atoms): 7 to 106 s each on 8 vCPUs (AMD EPYC).", "a search for single sites' forms with the learned potential PET-OMat-S 1.0, which only proposes structures (112 atoms): 104 s on 4 vCPUs (AMD EPYC).", "r²SCAN relaxations of one site, in our DFT code (112 atoms): 519 s on 8 vCPUs (AMD EPYC 9755).", "r²SCAN single points at the full cutoff, on the fine mesh with a search for lower electronic states, and on the coarse mesh, in our DFT code, 6 runs (112 to 113 atoms): 40 to 51 s each on one H100.", "single points in PBEsol, RPBE, optB86b-vdW, in our DFT code, 2 runs (112 to 113 atoms): 12 to 30 s each on one H100.", "a search for forms and paths with the learned potential PET-OMat-S 1.0, which only proposes structures, 2 runs (113 atoms): 2,393 to 2,947 s each on 8 vCPUs (AMD EPYC).", "a stretch of the search for the lowest path, which is many r²SCAN relaxations and elastic bands, in our DFT code, 2 runs (113 atoms): 1,173 to 1,325 s each on one H100."]}